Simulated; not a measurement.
{"formula": "MgPd6In", "space_group": "I4mm", "property": "plasma frequency and Fermi velocity", "method": {"name": "r²SCAN", "program": "The DFT code and BoltzTraP2 26.3.1", "known_error": "In our tests on 28 metals, its plasma frequencies missed the measured ones by 13% in the median and were mostly too high, most of all in the magnets Fe and FeSn, at 1.7 and 2.6 times the measured."}, "notes": ["BoltzTraP2 interpolated the bands from 2669 irreducible k-points. The sums over the Fermi surface are at 300 K, without spin–orbit coupling. The plasma frequency is Drude's, unscreened. All electrons are taken to have one mean free path λ, which isn't calculated. Correlations that make electrons heavier are left out."], "structure": {"cell": {"a": 3.993, "c": 15.648}, "sites": [["Mg", "2a", 0, 0, 0], ["Pd", "2a", 0, 0, 0.2495], ["Pd", "2a", 0, 0, 0.5018], ["Pd", "4b", 0, 0.5, 0.124], ["Pd", "4b", 0, 0.5, 0.3777], ["In", "2a", 0, 0, 0.7521]], "relaxed_in": "r²SCAN", "starting_structure": "a calculated one from the Open Quantum Materials Database"}, "values": {"plasma_frequency_eV": 3.62, "rms_fermi_velocity_1e5_m_per_s": 3.07, "resistivity_times_mean_free_path_1e-16_ohm_m2": 15.9, "lowest_plasma_frequency_eV": 3.07, "highest_plasma_frequency_eV": 3.87, "resistivity_times_mean_free_path_along_best_axis_1e-16_ohm_m2": 14.0, "resistivity_times_mean_free_path_along_worst_axis_1e-16_ohm_m2": 22.2}, "ground_state": {"method": "r²SCAN", "program": "dft", "energy_above_hull_meV_per_atom": 6, "magnetic_order": "none"}, "notes_on_the_results": {"notes": ["The plasma frequency is 3.87 eV in the ab plane and 3.07 along c, with a root mean square of 3.62. On their own k-mesh, these sums have 0.83 states per eV and atom at the Fermi level.", "The resistivity times λ is 14.0 × 10⁻¹⁶ Ω m² in the ab plane and 22.2 along c, with a harmonic mean of 15.9."]}, "run_times": {"this_property": ["r²SCAN single point with band energies, 2 runs (8 atoms, 400 k-points): 26 s (bands at 65 k-points) and 32 s (bands at 161 k-points) on 4 vCPUs (AMD EPYC).", "r²SCAN single point with band energies, 9 runs (8 atoms, 400 k-points): from 17 s (bands at 320 k-points) to 35 s (bands at 1,066 k-points) on 16 vCPUs (AMD EPYC), summing to 3.7 min.", "BoltzTraP2, band interpolation and Boltzmann transport, 5 runs (8 atoms, 8 bands): from 6 s (65 irreducible k-points) to 63 s (2,669 irreducible k-points) on 4 vCPUs (AMD EPYC), summing to 96 s.", "Together these used 69 vCPU-minutes."]}}